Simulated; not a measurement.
{"formula": "YSc2HfAs4", "space_group": "P2/m", "property": "relaxed structure and formation energy", "method": {"name": "r²SCAN", "program": "dft", "known_error": "On compounds other than oxides and halides in our tests, it missed measured formation enthalpies by 0.06 eV per atom and volumes by 1.6% on average. Its competing phases and elements may have used any of our builds. Put on one zero, their energies agreed within 0.13 meV per atom in nine of ten, but about one magnetic run in fifty ended in another state."}, "notes": ["A learned potential took the relaxation's first steps, and DFT finished it. No distortion of lower symmetry was looked for, except any that an order of spins or orbitals brings, so the crystal may be unstable against one.", "The values with spin–orbit coupling rest on a further run, with no atom moved. All the others leave it out.", "The hull is built from a list of measured and predicted phases of these elements, in the same method. Most of those were relaxed by a learned potential and then loosely by DFT, which in a few left the potential's cell as it was.", "In our tests the cohesive energies of 22 transition metals missed by 0.4 eV per atom on average, and a compound carries its elements' errors in proportion.", "The states at the Fermi level are averaged over about 0.1 eV.", "A label such as Sc1 counts that element's sites, in the structure's order.", "Our list of phases has no other structure of this formula, so none was compared."], "values": {"formation_energy_eV_per_atom": -1.53, "energy_above_hull_meV_per_atom": 21, "cohesive_energy_eV_per_atom": 5.28, "band_gap_eV": 0.0, "states_at_fermi_level_per_eV_per_atom": 0.22, "unenhanced_sommerfeld_coefficient_mJ_per_K2_per_mol_of_atoms": 0.52, "density_g_per_cm3": 6.44, "volume_Å3_per_atom": 21.19, "magnetic_order": "none", "formation_energy_with_spin_orbit_eV_per_atom": -1.53, "band_gap_with_spin_orbit_eV": 0.0, "states_at_fermi_level_with_spin_orbit_per_eV_per_atom": 0.22, "dimensions_of_bonding": 3, "is_polar": false, "nearest_neighbours_Å": {"Sc–As": 2.71, "Hf–As": 2.75, "Y–As": 2.82}, "neighbours": {"Y": "6 As (2 at 2.82 and 4 at 2.83 Å) [YAs₆ octahedron]", "Sc1": "6 As (2 at 2.78 and 4 at 2.79 Å) [ScAs₆ octahedron]", "Sc2": "6 As at 2.71 Å [ScAs₆ octahedron]", "Hf": "6 As at 2.75 Å [HfAs₆ octahedron]", "As1": "3 Sc (1 at 2.71 and 2 at 2.79 Å), 2 Hf at 2.75 Å and 1 Y at 2.82 Å", "As2": "3 Sc (2 at 2.71 and 1 at 2.78 Å), 1 Hf at 2.75 Å and 2 Y at 2.83 Å"}, "shortest_distances_of_other_pairs_Å": {"Y–Sc": 3.91, "Sc–Hf": 3.91, "Y–Y": 3.91, "Sc–Sc": 3.91, "Hf–Hf": 3.91, "Y–Hf": 3.92}, "lowest_mixture_of_other_formulas": [{"formula": "Sc3HfAs4", "space_group": "Cmmm", "share_of_atoms": 0.667, "formation_energy_eV_per_atom": -1.502, "structure_is_from": "Alexandria"}, {"formula": "YAs", "space_group": "Fm-3m", "share_of_atoms": 0.25, "formation_energy_eV_per_atom": -1.816, "structure_is_from": "the Materials Project"}, {"formula": "HfAs", "space_group": "P6_3/mmc", "share_of_atoms": 0.083, "formation_energy_eV_per_atom": -1.151, "structure_is_from": "the Materials Project"}], "energy_above_that_mixture_meV_per_atom": 21}, "structure": {"cell": {"a": 6.763, "b": 3.914, "c": 6.787, "beta": 109.34}, "sites": [["Y", "1a", 0, 0, 0], ["Sc", "1e", 0.5, 0.5, 0], ["Sc", "1g", 0.5, 0, 0.5], ["Hf", "1f", 0, 0.5, 0.5], ["As", "2m", 0.2523, 0, 0.7419], ["As", "2n", 0.2587, 0.5, 0.2622]], "relaxed_in": "r²SCAN", "before_relaxation": {"source": "a calculated one from the Alexandria database", "space_group": "P2/m", "cell": {"a": 6.771, "b": 3.925, "c": 6.803, "beta": 109.34}, "sites": [["Y", "1a", 0, 0, 0], ["Sc", "1e", 0.5, 0.5, 0], ["Sc", "1g", 0.5, 0, 0.5], ["Hf", "1f", 0, 0.5, 0.5], ["As", "2m", 0.253, 0, 0.7422], ["As", "2n", 0.2594, 0.5, 0.2622]]}}, "notes_on_the_results": {"notes": ["Through its 6 As, Y shares edges with 2 Y, 6 Sc and 4 Hf, and corners with 6 Sc. Through its 6 As, Sc1 shares edges with 4 Y, 6 Sc and 2 Hf, and corners with 6 Hf. Through its 6 As, Sc2 shares edges with 2 Y, 6 Sc and 4 Hf, and corners with 6 Y. Through its 6 As, Hf shares edges with 4 Y, 6 Sc and 2 Hf, and corners with 6 Sc.", "The formation energy is relative to hcp Y (ferromagnetic in r²SCAN, unlike the real metal; the moments lower that metal by about 40 meV per Y atom), hcp Sc (ferromagnetic in r²SCAN, unlike the real metal; the moments lower that metal by about 40 meV per Sc atom), hcp Hf and black As (not its usual form).", "No lower state came from starting with parallel or opposed spins."]}, "run_times": {"relaxation_and_ground_state": ["The learned potential PET-MAD, first guess at the structure, which DFT may not use (8 atoms): 11 s on 4 vCPUs (AMD EPYC).", "r²SCAN single point, 8 runs (8 atoms): from 10 s (54 k-points, spin-polarised) to 27 s (240 k-points, light settings) on 4 vCPUs (Intel Xeon), summing to 2.3 min.", "r²SCAN single point, 5 runs: from 11 s (8 atoms, 540 k-points) to 62 s (16 atoms, 120 k-points, spin-polarised, light settings) on 16 vCPUs (Intel Xeon), summing to 2.8 min.", "r²SCAN relaxation (8 atoms, 240 k-points, 4 steps): 17 s on 16 vCPUs (Intel Xeon).", "r²SCAN single point with band energies (8 atoms, 250 k-points, bands at 366 k-points): 29 s on 16 vCPUs (Intel Xeon).", "r²SCAN single point with density of states (8 atoms, 120 k-points, 960-point k-mesh for the density of states): 17 s on 16 vCPUs (Intel Xeon).", "r²SCAN+SOC single point with density of states (8 atoms, 120 k-points, 960-point k-mesh for the density of states): 79 s on 16 vCPUs (Intel Xeon).", "Together these used 92 vCPU-minutes."]}}